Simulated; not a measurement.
{"compound": "C8H28N8Si", "formula": "C8H28N8Si", "g_per_mol": 264.5, "smiles": "CN(C)N[Si](NN(C)C)(NN(C)C)NN(C)C", "crystal": "The start is a measured structure (at 153 K, Gronde et al., 2009, doi:10.1039/b900293f; COD 7001655). As it's used here, it's in P2/c and is made of molecules, with 4 C8H28N8Si in a primitive cell.", "method": "Plane-wave PAW DFT in VASP 6.6.1, at 520 eV, without spin–orbit coupling. rev-vdW-DF2 relaxed the crystal, with its cell and in its starting symmetry unless a mode at Γ proved clearly unstable, and the free molecule. r²SCAN-D4, r²SCAN+rVV10 and, in all but the dearest crystals, PBE0-D4 are single points on those structures. The compound is taken to stay this crystal and to evaporate whole: melting, other crystal forms, the loss of a ligand and decomposition weren't calculated, so a value doesn't show that it can be sublimed. Each molecule is in a cube that keeps it over 9 Å from its images, with a dipole correction. The crystal's k-mesh is 3×1×1 for its energies, in a primitive cell of 4.9×18.1×18.2 Å, and repeats over at least 10.5 Å for its relaxation. PBE0's exact exchange is cut off at 7 Å in both phases. No larger or smaller molecule was tried in the vapour. Its vibrations weren't calculated, so it has no vapour pressure, and the crystal's stability is untested.", "known_errors": ["In a check against measurements, rev-vdW-DF2 met our marks for enthalpies and temperatures, but missed our mark for changes between like compounds. They're mostly halides, carbonyls, cyclopentadienyls and β-diketonates, with no amide or alkoxide. Some vibrations, single points and gases' shapes were redone after its first scores.", "On 69 measured crystals the enthalpy's mean error was 13% in rev-vdW-DF2, 13% in r²SCAN-D4, 19% in r²SCAN+rVV10 and 11% in PBE0-D4, with biases of +8%, +3%, +17% and +3%. Part of that is the measurements', as two of one compound differ by 13% on average, in the 39 that have several. In rev-vdW-DF2 the change between 92 like pairs was off by 14 kJ/mol (81% of its mean size), with the right sign in 40 of the 53 changes of 10 kJ/mol or more.", "On 29, the kelvins at which a measured pressure is reached were off by 8%, 12%, 8% and 12%, in that order of methods, and the pressures by a mean 1.0, 1.6, 1.0 and 1.7 powers of ten. For the 16 metal-organics, hypothetical packings included, log10 of the calculated pressure over the measured one averaged +1.2, +1.9, +0.1 and +2.4, and 9 M(acac)3's entropies of sublimation were 12 to 20% too high, which r²SCAN+rVV10's high enthalpies offset.", "Hypothetical packings were off by 24% in 25 enthalpies and 15% in 6 temperatures, in rev-vdW-DF2. The worst temperature, ZrBr4's, was off by -44%.", "A second DFT program, our DFT code, repeated 44 early crystals' static energies on the same structures. It differed by a mean 1.5% in r²SCAN+rVV10, but was always lower in rev-vdW-DF2: by 4 to 7% for compounds with carbon, and by up to 18% for halides.", "In small crystals, 680 eV (six tested) or finer grids (five) moved the static energies by 0.6% at most. Another 3 Å on the least vacuum and the mesh's least repeat (eleven) moved them by up to 0.3%, or 2% in SbI3. A larger cell for the vibrations moved six crystals' entropies by up to 1.6%, and their lowest optical modes by up to 7%, but in 39 whose first cell had forces of over 0.04 eV/Å it moved the entropy by up to 6%, and in 17 of those a low mode by 10 to 58%. ", "For a random 30 early molecules of over 35 atoms, a longer search of the gas's shapes, from another seed, gained at most 0.6 kJ/mol (0.3% of the static energy). "], "spin": {"net_unpaired_electrons": "0", "about": "No other spin of the crystal's own molecule was calculated."}, "sublimation": [{"change": "C8H28N8Si, crystal → C8H28N8Si, gas", "static_energy_kJ_per_mol": {"rev-vdW-DF2": 123.8, "r²SCAN-D4": 117.9, "r²SCAN+rVV10": 133.7, "PBE0-D4": 106.4, "range": "27.3 kJ/mol, 23% of their mean size"}, "enthalpy_at_298_K_kJ_per_mol_guessed_as_2RT_less": {"rev-vdW-DF2": 118.9, "r²SCAN-D4": 112.9, "r²SCAN+rVV10": 128.7, "PBE0-D4": 101.4, "range": "27.3 kJ/mol, 24% of their mean size"}}], "parts_of_the_first_static_energy_kJ_per_mol": {"parting_the_rigid_molecules_in_rev-vdW-DF2": 127.9, "their_relaxing_in_the_gas_in_rev-vdW-DF2": -4.1, "the_D4_term_of_r²SCAN-D4": 66.0, "the_D4_term_of_PBE0-D4": 105.5}, "in_rev-vdW-DF2": {"mean_bonds_Å": {"measured": {"Si–N": 1.704}, "relaxed_crystal": {"Si–N": 1.734}, "gas": {"Si–N": 1.73}}, "crystal": {"density_g_per_cm3": 1.146, "short_contacts_between_molecules_Å": {"N···H": 2.35, "C···C": 3.18, "H···H": 2.21}, "space_group": "P2/c", "hall_symbol": "-P 2yc", "cell_Å_and_degrees": [18.106, 4.945, 18.192, 90.0, 109.78, 90.0], "fractional_sites": "Si 0.5000 0.5757 0.2500; Si 0.0000 0.6863 0.2500; N 0.6490 0.7099 0.3451; N 0.5455 0.4381 0.1251; N 0.5714 0.8012 0.3030; N 0.5304 0.3496 0.1933; N 0.8935 0.5391 0.3217; N 0.8815 0.8121 0.1145; N 0.9527 0.4566 0.2909; N 0.9380 0.9120 0.1848; C 0.6585 0.6547 0.4267; C 0.7050 0.9141 0.3399; C 0.6283 0.5041 0.1428; C 0.5222 0.2247 0.0664; C 0.8322 0.3326 0.3035; C 0.9276 0.5748 0.4062; C 0.8044 0.7859 0.1230; C 0.8772 0.9934 0.0499; H 0.5549 0.9688 0.3277; H 0.5642 0.1854 0.2201; H 0.6506 0.8405 0.4582; H 0.7181 0.5755 0.4569; H 0.6148 0.5043 0.4293; H 0.6995 0.9463 0.2784; H 0.7651 0.8454 0.3720; H 0.6952 0.1121 0.3645; H 0.6460 0.6578 0.1890; H 0.6373 0.5833 0.0898; H 0.6666 0.3230 0.1630; H 0.5546 0.0331 0.0881; H 0.5333 0.2889 0.0132; H 0.4591 0.1825 0.0514; H 0.9841 0.2910 0.3199; H 0.9194 0.0836 0.2060; H 0.8067 0.3068 0.2399; H 0.7854 0.3965 0.3258; H 0.8557 0.1328 0.3293; H 0.9552 0.3841 0.4357; H 0.8817 0.6343 0.4302; H 0.9730 0.7324 0.4192; H 0.8095 0.6599 0.1741; H 0.7632 0.6915 0.0701; H 0.7799 0.9864 0.1312; H 0.8348 0.9121 0.9955; H 0.8587 0.2018 0.0597; H 0.9351 0.0078 0.0430"}, "gas": {"C8H28N8Si": {"search": "The learned potential OrbMol-v2 relaxed 40 shaken starts, with any groups turned, and no other isomer tried. DFT relaxed the shape that it has in the crystal's start, and the potential's lowest. They ended within 0.3 kJ/mol.", "dipole_D": 0.01, "structure_Å": "Si 0.000 0.000 0.000; N -1.912 -1.880 -0.572; N 1.803 1.157 1.711; N 1.942 -1.294 -1.440; N -1.833 2.017 0.300; N -1.128 -1.241 0.426; N 0.949 0.053 1.446; N 0.906 -0.321 -1.439; N -0.727 1.509 -0.434; C -3.187 -1.195 -0.769; C -2.117 -3.277 -0.211; C 3.147 0.931 1.185; C 1.836 1.415 3.144; C 1.436 -2.612 -1.814; C 3.011 -0.868 -2.333; C -1.396 2.876 1.398; C -2.730 2.729 -0.600; H -1.613 -1.168 1.334; H 1.310 -0.836 1.825; H 0.422 -0.247 -2.346; H -0.120 2.252 -0.812; H -3.807 -1.198 0.157; H -3.751 -1.694 -1.572; H -2.995 -0.153 -1.052; H -1.145 -3.772 -0.086; H -2.681 -3.783 -1.009; H -2.687 -3.380 0.742; H 3.634 0.046 1.658; H 3.770 1.818 1.376; H 3.086 0.754 0.105; H 0.817 1.599 3.510; H 2.458 2.301 3.344; H 2.260 0.554 3.712; H 0.645 -2.906 -1.114; H 2.256 -3.345 -1.769; H 1.011 -2.616 -2.844; H 2.662 -0.788 -3.390; H 3.834 -1.597 -2.295; H 3.384 0.116 -2.020; H -2.275 3.221 1.964; H -0.837 3.767 1.029; H -0.736 2.305 2.061; H -2.236 3.615 -1.065; H -3.611 3.079 -0.040; H -3.056 2.057 -1.404"}}}, "run_times": ["r²SCAN single point on a molecule, to choose its spin, in VASP (45 atoms): 74 s on 16 vCPUs (AMD EPYC).", "rev-vdW-DF2 relaxation of a crystal and its cell in VASP (180 atoms): 1,483 s on 16 vCPUs (Intel Xeon).", "single points on a crystal, up to r²SCAN+rVV10, in VASP (180 atoms): 781 s on 16 vCPUs (AMD EPYC).", "single points on a crystal, up to PBE0, in VASP (180 atoms): 3,601 s on 16 vCPUs (AMD EPYC).", "rev-vdW-DF2 single point on a molecule in its crystal's shape, in VASP, 2 runs (45 atoms): 75 to 129 s each on 16 vCPUs (AMD EPYC, Intel Xeon).", "a search of a molecule's shapes, with the learned potential OrbMol-v2 (45 atoms): 178 s on 8 vCPUs (AMD EPYC).", "rev-vdW-DF2 relaxation of a molecule in VASP, 2 runs (45 atoms): 454 to 765 s each on 16 vCPUs (AMD EPYC).", "single points on a molecule, up to r²SCAN+rVV10, in VASP (45 atoms): 429 s on 16 vCPUs (AMD EPYC).", "single points on a molecule, up to PBE0, in VASP (45 atoms): 263 s on 16 vCPUs (AMD EPYC)."]}